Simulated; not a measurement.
{"formula": "ZnC2O4", "space_group": "P2_1/c", "property": "point defect", "of": {"defect": "O vacancy", "site": ["O", "4e", 0.3574, 0.7099, 0.6351]}, "method": {"name": "DD-RSH-CAM supercell at one k-point, with the atoms held where r²SCAN left them after a search in PBEsol, and corrected for its size", "program": "VASP 6.6.1, with our DFT code for the band gap and the permittivities, and pydefect 0.10.1 for the correction", "known_error": "Seven anion vacancies' levels were 0.2 eV from measured ones on average."}, "notes": ["Charges from +2 to −2 were calculated, in a supercell of 84 atoms whose images lie 10.2 Å apart. There, at one mean-value k-point, away from Γ, VASP relaxed twelve defect structures with PBEsol, and then, with r²SCAN, the best at each charge that the defect held. A relaxation stops, often at its first step in the second functional, once it is predicted to gain under 4 meV more in the first or 8 meV in the second, and that gain is counted. One that runs out of steps may have up to 50 meV left. The size correction (after Kumagai and Oba) uses a static permittivity of 7 to 24 by axis. Of two sites it is on the one that is lowest at a charge of 0, by 0.36 eV in PBEsol. Its other charges were started only there, and on another site its levels may differ.", "Each charge's spin was chosen at a k-point that splits degenerate levels, and in PBEsol unless another came close there, so a higher one may be the true one. Only the nearest neighbours are listed, so longer bonds may be left out.", "The remaining notes are on the crystal's structure and ground state.", "The gap in r²SCAN is typically 20 to 30% too narrow, by our tests."], "caution": "Some of these results are doubtful; see the notes after them.", "structure": {"cell": {"a": 5.331, "b": 5.118, "c": 6.132, "beta": 119.68}, "sites": [["Zn", "2a", 0, 0, 0], ["C", "4e", 0.4554, 0.1182, 0.9101], ["O", "4e", 0.2015, 0.2029, 0.8223], ["O", "4e", 0.3574, 0.7099, 0.6351]], "relaxed_in": "r²SCAN", "starting_structure": "a calculated one from the Materials Project"}, "values": {"host_band_gap_eV": 7.78, "stable_charges": [2, 0, -1, -2], "further_charges_may_be_stable": true, "transition_levels": [{"charges": "+2/0", "above_valence_band_eV": 3.8, "below_conduction_band_eV": 3.98}, {"charges": "0/-1", "above_valence_band_eV": 5.94, "below_conduction_band_eV": 1.84}, {"charges": "-1/-2", "above_valence_band_eV": 6.38, "below_conduction_band_eV": 1.4}]}, "ground_state": {"method": "r²SCAN", "program": "our DFT code", "energy_above_hull_meV_per_atom": 81, "magnetic_order": "none"}, "notes_on_the_results": {"notes": ["VASP then ran DD-RSH-CAM on five of the defect's structures and on the perfect cell, with the atoms held. Those are the states that were stable in r²SCAN or might become so, and the hybrid hasn't tested any other charge. The valence-band top is the perfect cell's highest level, moved by r²SCAN's step from its k-point to the true top, and the gap of 7.8 eV is DD-RSH-CAM's by our DFT code. DD-RSH-CAM's share of exact exchange falls from 100% at short range to 33% at long range, which is the inverse of the crystal's electronic permittivity, and is half way between at 0.3 Å.", "As the Fermi level rises through the gap, the defect's charge seems to go from +2 to 0, then −1, then −2. (+2/0) lies 3.80 eV above the valence-band top and 3.98 eV below the conduction-band bottom. It takes more than one electron at once (negative U), and there the charge +1 lies 0.28 eV higher. (0/−1) lies 5.94 eV above the valence-band top and 1.84 eV below the conduction-band bottom. (−1/−2) lies 6.38 eV above the valence-band top and 1.40 eV below the conduction-band bottom.", "Counting from the valence-band top, the study from r²SCAN's energies, in HSE06's gap of 5.2 eV, has (+2/0) at 1.98 eV; (0/−1) at 4.05 eV; (−1/−2) at 4.46 eV. That puts (+2/0) 3.20 eV, (0/−1) 1.13 eV and (−1/−2) 0.72 eV below HSE06's conduction-band bottom.", "At a charge of 0, its nearest C (at first 1.25 Å away) moves about 0.2 Å inwards. At a charge of −1, with one unpaired electron and 47% of the atoms' spin on one C, its nearest C (at first 1.25 Å away) moves about 0.15 Å inwards. At a charge of −2, with two unpaired electrons and 47% of the atoms' spin on three C, its nearest C (at first 1.25 Å away) moves about 0.15 Å inwards. At a charge of +2, one C atom nearby moves 1.0 Å, and then has 2 O at 1.19 to 1.41 Å.", "At a charge of +1, DD-RSH-CAM leaves a force of 1.6 eV/Å, net of any in the perfect cell, on an atom of a localised state that misses being stable by 0.28 eV, so that state might gain up to some tenths of an eV by relaxing.", "The study in r²SCAN has these doubts, which the hybrid hasn't tested. A separate search, for the crystal's doping limits, found this defect lower, with a formation energy at the valence-band top of 15.74 eV at a charge of −3, though perhaps on another site. So a stable charge or a level may be missing or wrong here.", "In the study in r²SCAN, the last electron at a charge of −1 and −2 is bound hardly more deeply, if at all, than one that traps itself in the perfect crystal, which gains 1.29 eV with its self-interaction avoided. So it may belong or pass to the host, and those charges may not be stable. In our tests on nine oxides of Zn, Cd or main-group metals, DD-RSH-CAM's gap was always wider than the measured one, by 0.7 eV on average. So this gap may be too wide, and levels may lie nearer one edge or both than is given."]}, "run_times": {"this_property": ["Our DFT code, r²SCAN DFPT permittivity and Born charges with their ground state (14 atoms, 72 k-points, further k-points of its own for the field's response): 8 s on 16 vCPUs (AMD EPYC).", "Our DFT code, RPA@r²SCAN dielectric matrix at one q-point with its ground state (14 atoms, 4 k-points, 1,305 empty bands, 150 eV screening cutoff): 30 s on 16 vCPUs (Intel Xeon).", "Our DFT code, DD-RSH-CAM single point (14 atoms, 36 k-points): 27 s on 16 vCPUs (AMD EPYC).", "Our DFT code, DD-RSH-CAM's screened stand-in single point with band energies (14 atoms, 36 k-points, bands at 1 k-point): 22 s on 16 vCPUs (AMD EPYC).", "Our DFT code, r²SCAN single point (14 atoms, 72 k-points): 7 s on 4 vCPUs (AMD EPYC).", "Our DFT code, HSE06 single point with band energies (14 atoms, 36 k-points, bands at 1 k-point): 26 s on 16 vCPUs (AMD EPYC).", "Our DFT code, r²SCAN single point with band energies (14 atoms, 144 k-points, bands at 4 k-points): 10 s on 4 vCPUs (AMD EPYC).", "Our DFT code, r²SCAN DFPT Γ-point phonons, permittivity and Born charges with their ground state (14 atoms, 72 k-points, further k-points of its own for the field's response): 23 s on 16 vCPUs (AMD EPYC).", "pydefect, finite-size charge corrections, 17 runs: 2 to 5 s each on 4 vCPUs, summing to 65 s.", "Its runs, timed or not, include those on the perfect crystal, and the semilocal search for the defect's structures."]}}